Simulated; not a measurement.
{"material": "amorphous SiO₂/largely crystalline HfO₂ with an oxide layer of 50% Ac and 50% Sn", "family": "dipole layers between amorphous silica and largely crystalline hafnia", "design": {"dopant": "Ac", "codopant": "Sn", "share": 50}, "added_cations_1e14_per_cm2": {"Ac": 3.63, "Sn": 3.63}, "method": "Learned potentials made this structure. NEP89 quenched the two films, and PET-MAD relaxed them, and then, with every mass set to 25 u, melted the middle of the stack at 5000 K, held it at 3200 K for 4.5 ps, cooled it to 1400 K in 9 ps and then to 100 K, and relaxed it. r²SCAN at 500 eV (PAW, Γ point, dipole correction) then relaxed it for up to 12 steps, towards 0.12 eV/Å. Atoms tagged 0 stayed where the potentials put them, and those tagged 2 moved as one body. The undoped stacks' and crystalline oxides' values were calculated beforehand in the DFT code, with the same PAW files. A threshold shift is the vacuum step of a blank, which is the same stack with a layer of HfO₂, less this stack's.", "check_against_measurements": "This method missed its check: for six elements, differences between mean shifts were 0.32 V off, where 0.25 was allowed and predicting no change gives 0.44. That supports a large change's direction, and not its size. The other quantities are unchecked. No measured shift was compared for Ac. No measured shift was compared for Sn.", "limits": "There is no silicon channel, gate metal or fixed charge, and the layer was put at the interface by hand. The potentials have no explicit long-range electrostatics. PET-MAD's energies favour large dipoles more than r²SCAN's do, so it probably exaggerates differences between layers. The slab's free faces can set its gap. The melt's height is fixed by an assumed volume for each oxide, which the added thickness mostly repeats.", "note": "This is one small glass. Its step scatters from glass to glass by 0.6 to 1.2 V, depending on the layer, so only the mean of many is a prediction. A state's shares are as the DFT code divides it among the atoms, and another division would give other shares.", "zero_of_the_shifts": "The blank only adds HfO₂ to HfO₂, which should shift nothing, yet its vacuum step lies 0.26 ± 0.05 V from that of the stack with no layer, for an unknown cause. So the zero of these shifts is unsure by about that much, and those from the blank were mostly more negative than the measured ones.", "threshold_shift_of_all_cells_V": {"mean": -0.503, "standard_error": 0.077, "cells": 111, "mean_from_the_stack_with_no_layer": -0.244}, "r2SCAN": {"vacuum_step_hafnia_less_silica_eV": 0.944, "slab_gap_eV": 0.308, "highest_filled_state_shares": {"O": 0.96, "Si": 0.0, "Hf": 0.04, "Ac": 0.0, "Sn": 0.0}, "lowest_empty_state_shares": {"O": 0.57, "Si": 0.01, "Hf": 0.03, "Ac": 0.01, "Sn": 0.38}, "threshold_shift_V": -1.998, "largest_force_left_eV_per_angstrom": 1.022, "dopants": {"Ac": {"effective_coordination_number": 5.89, "oxygen_bond_angstrom": 2.56, "share_of_its_oxygens_on_Si": 0.22, "share_of_its_oxygens_on_Hf": 0.87}, "Sn": {"effective_coordination_number": 4.47, "oxygen_bond_angstrom": 2.003, "share_of_its_oxygens_on_Si": 0.31, "share_of_its_oxygens_on_Hf": 0.56}}, "Si_O_Si_bridges": 43, "oxygens_on_one_Si": 10, "O_O_bonds": 0}, "structure_from_the_learned_potentials": {"cell_angstrom": [10.5, 10.5, 30.0], "elements": "O Si O O O Si Si Si Si O O Si O O Si O O Si O O O Si O O O O O Si Si Si O O O O O Si O Si O Si O O O Si Si O O O Si Si O O Si O Si O O O O O O Si O O Si O O O O O O Si Hf O O Hf O Hf O Hf O O Hf O Hf O O O O O Hf Hf Hf O O Hf O O O Hf O Hf O Hf O O O O Hf Hf Hf Hf O Hf O O O Hf O O O O O Hf O Hf O O O O Hf O O O O Hf O O O O O Hf O O O O O Ac O Sn O O O O Sn Ac O Sn O O O O Ac O Ac Sn", "tags": "0001011010000111101011011110001101000101110000011001111010000110010101112222112111222211111122212211222211112211122221122121221111122111212222111111111111111111111111", "positions_angstrom": [[9.705, 2.914, 5.507], [5.353, 4.503, 6.917], [2.316, 9.972, 6.031], [6.603, 3.064, 10.331], [0.91, 6.389, 7.847], [9.176, 7.312, 12.118], [8.858, 10.069, 11.005], [0.956, 6.766, 6.248], [2.37, 8.535, 11.107], [6.154, 0.969, 8.113], [7.594, 1.298, 5.945], [10.492, 2.656, 8.657], [0.578, 3.699, 7.561], [9.531, 8.904, 11.966], [5.096, 3.445, 9.822], [1.662, 7.428, 10.156], [2.064, 9.992, 10.474], [9.18, 1.547, 6.283], [8.13, 9.268, 9.778], [6.654, 5.392, 6.538], [2.555, 5.776, 12.4], [5.441, 8.804, 11.146], [1.204, 1.643, 9.035], [10.335, 2.173, 13.421], [6.864, 7.991, 15.627], [5.369, 10.188, 10.31], [9.368, 8.107, 15.57], [7.882, 5.614, 7.544], [3.874, 9.891, 6.568], [2.011, 6.292, 9.033], [8.242, 9.897, 14.215], [6.142, 7.672, 10.183], [5.508, 2.968, 6.4], [4.242, 4.17, 11.035], [10.183, 0.298, 5.934], [0.75, 9.684, 6.497], [4.953, 0.424, 5.865], [7.673, 7.72, 9.673], [9.308, 1.839, 7.882], [2.683, 4.516, 11.359], [10.107, 0.292, 10.323], [1.915, 3.297, 12.109], [0.666, 5.363, 5.425], [6.073, 1.426, 6.547], [3.725, 6.947, 6.73], [9.153, 5.271, 6.699], [5.13, 4.514, 8.538], [2.05, 4.904, 9.883], [1.443, 6.775, 13.08], [10.303, 4.247, 6.24], [4.221, 5.457, 6.273], [9.614, 3.24, 9.896], [0.946, 0.105, 9.468], [2.114, 1.295, 13.942], [8.079, 3.794, 10.182], [3.804, 10.355, 8.132], [10.489, 6.429, 12.437], [2.442, 7.147, 5.794], [4.506, 8.368, 6.493], [0.769, 9.697, 8.13], [0.193, 8.203, 6.031], [8.044, 8.324, 14.583], [8.002, 0.677, 11.774], [7.91, 7.113, 8.194], [4.909, 0.551, 9.082], [3.93, 8.262, 11.282], [7.689, 4.542, 8.765], [4.345, 2.033, 9.528], [3.37, 6.848, 8.327], [6.21, 9.08, 12.517], [8.57, 6.834, 10.701], [1.401, 2.696, 13.555], [0.935, 6.522, 24.137], [0.926, 2.52, 22.568], [0.934, 5.045, 22.753], [4.433, 1.268, 24.149], [8.108, 6.456, 19.738], [4.265, 2.734, 20.025], [2.684, 5.372, 24.569], [9.856, 4.98, 19.252], [1.545, 3.762, 14.774], [9.699, 9.09, 20.938], [6.182, 3.932, 23.043], [6.184, 0.12, 24.575], [0.931, 1.265, 24.148], [7.93, 10.299, 22.754], [6.29, 9.219, 20.932], [2.928, 3.978, 20.885], [4.621, 9.896, 18.413], [4.67, 4.281, 18.583], [0.498, 5.247, 15.786], [6.38, 5.37, 19.143], [7.933, 6.521, 24.139], [4.429, 7.769, 22.561], [0.933, 10.3, 22.747], [4.023, 0.991, 14.76], [2.681, 2.562, 24.523], [7.928, 2.522, 22.563], [5.963, 1.5, 19.943], [2.658, 0.198, 17.915], [6.185, 7.811, 24.517], [7.932, 1.27, 24.147], [4.434, 10.296, 22.76], [2.683, 3.93, 23.047], [9.433, 3.868, 20.911], [9.586, 8.402, 18.5], [9.082, 0.801, 16.657], [1.778, 8.322, 12.63], [6.182, 9.183, 23.045], [9.682, 9.186, 23.033], [8.014, 8.404, 20.177], [3.514, 3.943, 16.936], [3.582, 2.127, 17.95], [4.433, 6.516, 24.144], [2.676, 7.814, 24.514], [9.675, 2.566, 24.525], [7.928, 7.771, 22.554], [0.745, 8.607, 19.552], [2.804, 8.902, 20.86], [9.684, 5.376, 24.567], [4.432, 5.045, 22.754], [8.599, 1.205, 19.353], [9.683, 7.817, 24.504], [4.473, 9.983, 20.381], [4.429, 2.518, 22.564], [2.681, 9.182, 23.039], [3.272, 1.002, 20.184], [2.251, 8.598, 18.189], [0.899, 0.135, 19.115], [3.242, 10.078, 16.02], [8.328, 7.379, 17.219], [9.684, 0.122, 24.565], [6.183, 5.37, 24.567], [7.854, 3.928, 18.853], [4.976, 6.887, 19.337], [7.758, 2.662, 20.423], [2.678, 0.12, 24.568], [9.688, 5.833, 17.312], [7.932, 5.049, 22.752], [0.935, 7.771, 22.55], [6.18, 2.562, 24.518], [9.681, 3.934, 23.048], [7.161, 8.786, 18.29], [7.248, 2.362, 14.023], [8.147, 7.242, 13.367], [4.826, 0.992, 12.992], [6.748, 6.105, 17.367], [3.054, 6.326, 20.57], [4.362, 2.902, 15.323], [8.76, 3.408, 13.381], [0.722, 6.464, 19.785], [0.134, 3.383, 18.395], [1.212, 1.115, 16.766], [8.299, 4.342, 11.709], [6.71, 0.45, 13.331], [4.695, 7.734, 17.008], [1.364, 6.685, 14.682], [5.472, 4.446, 14.4], [6.076, 3.971, 20.855], [1.96, 5.068, 17.19], [5.875, 0.312, 15.342], [4.472, 5.451, 15.912], [0.152, 10.397, 15.033], [9.374, 4.645, 14.745], [6.813, 0.593, 17.521], [10.23, 1.476, 18.174]]}, "structure_after_r2SCAN": {"cell_angstrom": [10.5, 10.5, 30.0], "elements": "O Si O O O Si Si Si Si O O Si O O Si O O Si O O O Si O O O O O Si Si Si O O O O O Si O Si O Si O O O Si Si O O O Si Si O O Si O Si O O O O O O Si O O Si O O O O O O Si Hf O O Hf O Hf O Hf O O Hf O Hf O O O O O Hf Hf Hf O O Hf O O O Hf O Hf O Hf O O O O Hf Hf Hf Hf O Hf O O O Hf O O O O O Hf O Hf O O O O Hf O O O O Hf O O O O O Hf O O O O O Ac O Sn O O O O Sn Ac O Sn O O O O Ac O Ac Sn", "tags": "0001011010000111101011011110001101000101110000011001111010000110010101112222112111222211111122212211222211112211122221122121221111122111212222111111111111111111111111", "positions_angstrom": [[9.705, 2.914, 5.507], [5.353, 4.503, 6.917], [2.316, 9.972, 6.031], [6.638, 3.017, 10.291], [0.91, 6.389, 7.847], [9.242, 7.226, 12.02], [8.919, 9.999, 10.948], [0.956, 6.766, 6.248], [2.296, 8.468, 11.088], [6.154, 0.969, 8.113], [7.594, 1.298, 5.945], [10.492, 2.656, 8.657], [0.578, 3.699, 7.561], [9.618, 8.829, 11.884], [5.132, 3.428, 9.81], [1.548, 7.394, 10.143], [2.04, 9.953, 10.493], [9.18, 1.547, 6.283], [8.126, 9.222, 9.765], [6.654, 5.392, 6.538], [2.617, 5.762, 12.335], [5.353, 8.706, 11.059], [1.204, 1.643, 9.035], [10.426, 2.09, 13.248], [6.812, 7.837, 15.434], [5.376, 10.108, 10.253], [9.334, 7.842, 15.273], [7.882, 5.614, 7.544], [3.874, 9.891, 6.568], [2.011, 6.292, 9.033], [8.228, 9.69, 14.002], [6.208, 7.568, 10.258], [5.508, 2.968, 6.4], [4.342, 4.159, 11.074], [10.183, 0.298, 5.934], [0.75, 9.684, 6.497], [4.953, 0.424, 5.865], [7.715, 7.667, 9.674], [9.308, 1.839, 7.882], [2.754, 4.499, 11.332], [10.119, 0.288, 10.287], [2.023, 3.262, 12.073], [0.666, 5.363, 5.425], [6.073, 1.426, 6.547], [3.725, 6.947, 6.73], [9.153, 5.271, 6.699], [5.13, 4.514, 8.538], [2.143, 4.886, 9.85], [1.492, 6.661, 13.104], [10.303, 4.247, 6.24], [4.221, 5.457, 6.273], [9.628, 3.242, 9.904], [0.968, 0.103, 9.458], [2.186, 0.977, 13.462], [8.09, 3.789, 10.159], [3.804, 10.355, 8.132], [10.534, 6.362, 12.438], [2.442, 7.147, 5.794], [4.506, 8.368, 6.493], [0.769, 9.697, 8.13], [0.193, 8.203, 6.031], [7.978, 8.128, 14.392], [8.033, 0.618, 11.677], [7.91, 7.113, 8.194], [4.909, 0.551, 9.082], [3.858, 8.142, 11.096], [7.689, 4.542, 8.765], [4.353, 2.019, 9.556], [3.37, 6.848, 8.327], [5.866, 9.083, 12.534], [8.73, 6.765, 10.563], [1.528, 2.471, 13.444], [1.117, 5.979, 23.722], [1.108, 1.977, 22.153], [1.116, 4.502, 22.338], [4.614, 0.725, 23.734], [8.241, 6.053, 19.326], [4.474, 2.144, 19.712], [2.866, 4.829, 24.154], [9.899, 4.627, 18.926], [1.819, 3.35, 14.783], [9.902, 8.694, 20.556], [6.364, 3.388, 22.628], [6.366, -0.423, 24.16], [1.113, 0.722, 23.733], [8.112, 9.756, 22.339], [6.454, 8.742, 20.538], [3.093, 3.361, 20.445], [4.759, 9.346, 17.84], [4.909, 3.797, 18.139], [0.806, 4.918, 15.868], [6.464, 4.977, 18.809], [8.115, 5.978, 23.724], [4.611, 7.226, 22.146], [1.114, 9.757, 22.332], [3.919, 0.336, 14.361], [2.863, 2.019, 24.108], [8.11, 1.979, 22.148], [6.321, 1.18, 19.23], [2.807, -0.247, 17.6], [6.367, 7.268, 24.101], [8.114, 0.727, 23.732], [4.616, 9.753, 22.345], [2.864, 3.387, 22.632], [9.703, 3.385, 20.457], [9.701, 8.049, 18.151], [9.31, 0.586, 16.192], [1.812, 8.241, 12.653], [6.364, 8.64, 22.629], [9.864, 8.643, 22.618], [8.21, 7.978, 19.869], [3.644, 3.43, 16.672], [3.45, 1.78, 17.807], [4.615, 5.973, 23.729], [2.858, 7.271, 24.099], [9.857, 2.023, 24.11], [8.11, 7.228, 22.139], [0.866, 8.244, 19.171], [2.828, 8.273, 20.415], [9.866, 4.834, 24.152], [4.614, 4.502, 22.338], [8.94, 0.922, 18.862], [9.865, 7.274, 24.089], [4.602, 9.013, 19.841], [4.611, 1.975, 22.149], [2.863, 8.639, 22.624], [3.707, 0.256, 19.769], [2.354, 8.205, 17.768], [1.082, -0.173, 18.698], [3.296, 9.467, 15.549], [8.358, 7.027, 16.947], [9.866, -0.421, 24.15], [6.365, 4.827, 24.152], [8.023, 3.626, 18.482], [5.002, 6.539, 19.036], [7.955, 2.237, 19.981], [2.86, -0.423, 24.153], [9.85, 5.615, 17.034], [8.114, 4.506, 22.336], [1.117, 7.228, 22.135], [6.362, 2.019, 24.103], [9.863, 3.39, 22.633], [7.301, 8.386, 18.058], [7.349, 2.572, 13.981], [8.021, 7.131, 13.088], [5.118, 1.497, 12.698], [6.762, 5.741, 17.028], [3.017, 5.74, 20.26], [4.284, 2.065, 15.247], [8.995, 3.466, 13.284], [0.765, 6.084, 19.404], [0.354, 3.262, 17.623], [1.48, 0.703, 16.301], [8.266, 4.35, 11.684], [6.774, 0.298, 13.155], [4.54, 7.158, 16.625], [1.49, 6.449, 14.68], [5.434, 3.149, 13.952], [6.241, 3.482, 20.45], [2.565, 5.057, 16.932], [5.862, 0.093, 14.9], [4.82, 4.587, 15.078], [0.238, 9.967, 14.684], [9.735, 4.58, 14.603], [7.063, 0.099, 17.165], [10.511, 1.254, 17.668]]}, "run_times": ["melt and quench of 2 cells with the learned potential PET-MAD, 64 runs (166 atoms): 2,729 to 7,114 s each on 4 vCPUs (AMD EPYC, Intel Xeon).", "r²SCAN relaxation, 127 runs (166 atoms): 375 to 3,554 s each on 16 vCPUs (AMD EPYC, Intel Xeon).", "HSE06 single point, 3 runs (166 atoms): 745 to 1,917 s each on 16 vCPUs (AMD EPYC, Intel Xeon)."]}